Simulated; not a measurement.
{"formula": "SnGe2O4", "space_group": "P4_2/mbc", "property": "large polarons", "method": {"name": "r²SCAN, by Fröhlich's model and Feynman's solution of it, from the band masses, the Born charges and the vibrations at Γ", "program": "dft", "known_error": "In our tests on six simple semiconductors and halides, the electrons' coupling lay within 20% of the value that follows from measurements in five (listed by Devreese, arXiv:cond-mat/0004497) and was half of it in CuCl (whose measured phonon we took from memory), and holes, edges of d or f bands and compounds of Pb, Bi or Po weren't tested."}, "notes": ["Spin–orbit coupling is left out. Where an edge is made of the levels of Sn, other than s levels, it can change that carrier's mass severalfold, and the other values change with the mass.", "Masses are in electron masses, at the polar phonons' energy from each band edge, and α is the Fröhlich coupling. The model leaves out short-range forces, which can trap a carrier whatever its α.", "The remaining notes are on the crystal's structure and ground state.", "The gap in r²SCAN is typically 20 to 30% too narrow, by our tests."], "values": {"electron_frohlich_coupling": 1.4, "electron_polaron_binding_meV": 89, "electron_polaron_mass_m_e": 0.57, "hole_frohlich_coupling": 2.66, "hole_polaron_binding_meV": 171, "hole_polaron_mass_m_e": null, "mean_longitudinal_polar_phonon_meV": 62}, "structure": {"cell": {"a": 8.339, "c": 6.073}, "sites": [["Sn", "4d", 0, 0.5, 0.25], ["Ge", "8h", 0.1585, 0.1711, 0], ["O", "8g", 0.3236, 0.8236, 0.25], ["O", "8h", 0.1082, 0.6269, 0]], "relaxed_in": "r²SCAN", "starting_structure": "a guess, made by putting other elements into another crystal's structure, and relaxing or resizing it with learned potentials"}, "ground_state": {"method": "r²SCAN", "program": "dft", "energy_above_hull_meV_per_atom": 142, "magnetic_order": "none"}, "notes_on_the_results": {"notes": ["ε∞ is 4.54 and ε₀ is 12.9, and 1/ε∞ − 1/ε₀, as a mean over directions, is 0.143. The longitudinal polar modes that screen most lie between 32 and 78 meV.", "Electrons, at Γ: the conductivity mass is 0.44, and α uses ⟨√m⟩² = 0.42. Summed over the polar modes, α is 1.40, and with a mean phonon of 62 meV the length √(ħ/2mω) is 12.0 Å. The polaron is bound by 89.3 meV, and its mass is 0.57.", "Holes, at M: the conductivity mass is 1.3, and α uses ⟨√m⟩² = 1.5, over 2 bands. Summed over the polar modes, α is 2.66, and with a mean phonon of 62 meV the length √(ħ/2mω) is 6.4 Å. The polaron is bound by 171 meV, and its mass is 2.7. With the band's anisotropy, the coupling adds to the polaron's mass, to first order, as α = 3.50 would in a round band. The bands' mixing, which is left out, would make the polaron heavier. By direction and band, the masses run from about 0.66 to 13 or more, so one mass stands for them only roughly. The band is no ellipsoid, and by a rough estimate its warping could change the polaron's mass by over a fifth. So the polaron's mass counts as no value.", "Each band within 0.12 eV of an edge is calculated out to 0.4 Å⁻¹ from it, and interpolated smoothly between the calculated directions. The conductivity mass is from the carriers' mean squared speed in those bands, by Boltzmann's weights. Their kT is set to two fifths of the phonons' energy, so that a parabolic band's current would be carried at that energy.", "For the coupling and the range of masses, a band is taken as a parabola in each direction, which understates α and the polaron's mass where it flattens further out. Where it doesn't reach the phonons' energy, the parabola is fitted where it comes nearest to that, and is rough. In the coupling, a split-off band counts by its Boltzmann factor at 300 K, or is left out if it's over 0.04 eV away and flat in some direction. A polaron's mass is the conductivity mass times the factor that Feynman's whole solution gives for the ellipsoid that best fits its band."]}, "run_times": {"this_property": ["r²SCAN DFPT Γ-point phonons, permittivity and Born charges with their ground state (28 atoms, 54 k-points, further k-points of its own for the field's response): 3.9 min on 16 vCPUs (Intel Xeon).", "r²SCAN single point with band energies, 2 runs (28 atoms, 24 k-points, bands at 49 k-points): 11 to 27 s each on 16 vCPUs.", "r²SCAN single point with band energies (28 atoms, 24 k-points, bands at 169 k-points): 2.8 min on 4 vCPUs (Intel Xeon).", "Together these used 83 vCPU-minutes."]}}